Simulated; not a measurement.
{"formula": "Zn3In2S6", "space_group": "P3m1", "property": "relaxed structure and ground state", "method": {"name": "HSEsol", "program": "dft", "in_general": "The crystal is relaxed with density functional theory in a plane-wave PAW code, using HSEsol, a hybrid of PBEsol with a quarter of exact exchange at short range, with spin. DFT starts from a learned potential's guess (PET-MAD or PET-OMat) where that lies near the starting structure, and from the starting structure too where the guess goes far. A few collinear magnetic orders are tried wherever a moment survives, and the relaxation keeps the starting symmetry unless such an order lowers it. All this is at 0 K, for perfectly ordered crystals, without zero-point energy, spin–orbit coupling, a Hubbard U or long-range dispersion forces. Here r²SCAN relaxes each crystal first and searches its magnetic orders. HSEsol then relaxes it again on a coarser k-mesh, and its energy is corrected to the usual mesh by the change that r²SCAN shows between the two. In HSE06, where we tested it, that leaves an error of about 2 meV per atom in an insulator, and up to 20 in a metal. Where both functionals give a crystal no moments and a gap of over 0.15 eV, and r²SCAN shows that the coarser mesh displaces its structure, that is corrected in the same way.", "caveats": ["HSEsol keeps HSE06's screening length, which HSE06's authors chose partly by its agreement with 13 solids' measured band gaps, and this crystal may have been among them."]}, "values": {"volume_Å3_per_atom": 21.03, "density_g_per_cm3": 4.44, "formation_energy_eV_per_atom": -0.778, "band_gap_eV": 0.88, "least_direct_gap_eV": 0.88, "magnetic_order": "none"}, "structure": {"cell": {"a": 3.853, "c": 17.993}, "sites": [["Zn", "1a", 0, 0, 0], ["Zn", "1a", 0, 0, 0.4201], ["Zn", "1b", "1/3", "2/3", 0.5881], ["In", "1b", "1/3", "2/3", 0.185], ["In", "1c", "2/3", "1/3", 0.7952], ["S", "1a", 0, 0, 0.2385], ["S", "1a", 0, 0, 0.5549], ["S", "1a", 0, 0, 0.8753], ["S", "1b", "1/3", "2/3", 0.0464], ["S", "1b", "1/3", "2/3", 0.3821], ["S", "1b", "1/3", "2/3", 0.7236]], "relaxed_in": "HSEsol", "starting_structure": "a calculated one from the Materials Project", "before_relaxation": {"space_group": "P3m1", "cell": {"a": 3.906, "c": 18.784}, "sites": [["Zn", "1a", 0, 0, 0], ["Zn", "1a", 0, 0, 0.4266], ["Zn", "1b", "1/3", "2/3", 0.5981], ["In", "1b", "1/3", "2/3", 0.1764], ["In", "1c", "2/3", "1/3", 0.8028], ["S", "1a", 0, 0, 0.2313], ["S", "1a", 0, 0, 0.5636], ["S", "1a", 0, 0, 0.8804], ["S", "1b", "1/3", "2/3", 0.0429], ["S", "1b", "1/3", "2/3", 0.3894], ["S", "1b", "1/3", "2/3", 0.7323]]}}, "notes_on_the_results": {"notes": ["Relaxed Zn₃In₂S₆: space group P3m1, 11 atoms in the primitive cell, 21.03 Å³ per atom, 4.44 g/cm³", "Neighbours: Zn1, Zn2 and Zn3 have 4 S at 2.24 to 2.44 Å [ZnS₄ tetrahedron, angles 105 to 114°]. In1 has 4 S (3 at 2.42 and 1 at 2.49 Å) [InS₄ tetrahedron, angles 105 to 113°]. In2 has 6 S (3 at 2.57 and 3 at 2.65 Å) [InS₆ octahedron, angles 85 to 97°]. S1 has 3 In at 2.42 Å. S2 has 4 Zn (3 at 2.30 and 1 at 2.43 Å). S3 and S6 have 1 Zn at 2.24 to 2.44 Å and 3 In at 2.57 to 2.65 Å. S4 has 3 Zn at 2.38 Å and 1 In at 2.49 Å. S5 has 3 Zn at 2.33 Å. The shortest Zn–Zn distance is 3.75 Å and In–In 3.85 Å.", "The strongest bonds, judged by their lengths, form layers, and the shortest contact between those is Zn–S at 3.27 Å.", "DFT ends in this structure both from the starting structure and from a learned potential's guess.", "Formation energy: −0.778 eV per atom, from hcp Zn (space group P6_3/mmc), tetragonal In (space group I4/mmm) and orthorhombic S₈ (space group Fddd).", "Magnetism: no moments.", "r²SCAN had relaxed the crystal to 21.59 Å³ per atom.", "Band gap (HSEsol): 0.88 eV, direct, at Γ. The valence bands are as high at A, to within 0.01 eV. On this structure r²SCAN's gap is 0.47 eV, and direct."]}, "run_times": {"this_calculation": ["r²SCAN single point, 8 runs (11 atoms): from 7 s (36 k-points) to 21 s (200 k-points) on 4 vCPUs (Intel Xeon), summing to 2.0 min.", "r²SCAN relaxation, 2 runs (11 atoms): 9 s (144 k-points, 7 steps) and 20 s (200 k-points, 2 steps) on 16 vCPUs.", "r²SCAN relaxation (11 atoms, 98 k-points, 7 steps): 28 s on 4 vCPUs (Intel Xeon).", "HSEsol relaxation (11 atoms, 36 k-points, 10 steps): 3.6 min on 16 vCPUs (AMD EPYC).", "r²SCAN single point with band energies (11 atoms, 144 k-points, bands at 79 k-points): 7 s on 16 vCPUs (AMD EPYC).", "r²SCAN single point with band energies (11 atoms, 144 k-points, bands at 12 k-points): 12 s on 4 vCPUs (Intel Xeon).", "HSEsol single point with band energies (11 atoms, 98 k-points, bands at 1 k-point): 78 s on 16 vCPUs (Intel Xeon).", "Together these used 99 vCPU-minutes."]}}